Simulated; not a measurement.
{"property": "core-level binding energies and their shifts (XPS)", "surface": "bare Mo(110)", "species": "SiH3(NMe2) ((dimethylamino)silane), adsorbed whole. Its Si is bonded to 2 Mo of the surface; 2 of its H are each bonded to 1 Mo of the surface; its N is bonded to 1 Mo of the surface.", "structure_from": "r²SCAN+rVV10 in our DFT code relaxed it, after a search with a learned potential. It's the lowest structure found in which the adsorbate stays whole, but the search also met a lower product of a reaction. In that functional it lies at -3.34 eV from the clean slab and the free adsorbate.", "series": ["Core levels after adsorption of the dimethylaminosilanes on bare Mo(110), changing the number of amino groups", "Core levels after adsorption of the monoaminosilanes on bare Mo(110), changing the amino group", "Core levels after adsorption of SiH3(NMe2) on the close-packed faces of bare metals, changing the metal", "Core levels after adsorption of SiH3(NMe2) on the metals, nitrides and oxides that meet in selective deposition, changing the surface"], "slab": "The slab was cut from the bulk crystal, with 4 atomic layers. The lowest 2 are held at the bulk's places. Here its cell has 64 Mo, Si, 9 H, 2 C and N in all, on 1.12 nm², which makes 0.89 of the added species per nm².", "definition": "A binding energy is the energy that takes one electron out of that atom's core shell, with the other electrons relaxed and the nuclei held, as in the main line of an X-ray photoelectron spectrum (XPS). It counts from the Fermi level. For a shift from a gas, the clean face's work function is added. A shift is this line less the other, so that a positive one is a higher binding energy. Its initial-state part is the change in the depth of the shell's Kohn–Sham level without a hole, and its final-state part is the rest, which is negative where the hole is better screened. Satellites, multiplets and vibrations are left out.", "method": "Plane-wave PAW DFT in VASP 6.6.1, in r²SCAN, RPBE and PBEsol, all on that one structure, with a cutoff of 450 eV, real-space projectors, Gaussian smearing of 0.15 eV, a Γ-centred 3×3 mesh, and the Coulomb kernel cut off across the vacuum. The PAW files are Mo_sv, Si_GW, H, C and N_GW. Each energy is the difference of two self-consistent total energies, with and without the hole (ΔSCF). The hole is spherical and has no spin, and the rest of the core is frozen. The runs have no spin. The electron goes to the Fermi level. Our own classical correction, for a charge and its mirror image with the calculated dipole, takes out the repulsion of the hole's periodic images. Charges are Bader's, from critic2, and count the hole's own. They're only a rough guide to a shift, since a hole makes its atom's basin swell, and the border between two atoms of one element moves easily. So a species' gain of Bader electrons overstates what the hole draws from the slab, most of all where its atom is bonded to the surface. A bond here is a distance within about 0.4 Å of the sum of two covalent radii.", "scale": "The calculation gives only differences, so each functional is made to match one measured line of each element, which no shift depends on: Si 2p3/2 at 107.1 eV in SiH4 gas (our estimate from the 107.3 eV that Ozaki et al., 2016 give for Si 2p, which we take for the doublet's centre); N 1s at 405.52 eV in NH3 gas (as given by Jana and Herbert, 2023); C 1s at 290.84 eV in CH4 gas (as given by Wang and Chong, 2025); Mo 3d5/2 at 227.9 eV from the Fermi level in molybdenum (as given by the X-Ray Data Booklet).", "known_errors": "Our lab check was on faces of metals, clean and with atoms or small molecules. r²SCAN missed 19 measured shifts of the substrate's own top atoms by 0.07 eV on average, or 20% of their mean size (RPBE by 0.06 eV and PBEsol by 0.06 eV), and by 0.1 at most, and had the right sign in 15 of the 15 of 0.2 eV or more. It missed 34 binding energies by 0.20 eV on average, or 0.05% (RPBE by 0.26 eV and PBEsol by 0.27 eV), and by 0.7 at most. In a change of those from one species or surface to another it missed by 0.29 eV, or 23% of the changes' mean size. That met our own marks. It had no case like this one, with such a species on this sort of substrate, so these values' errors may be larger. On the molecules by which we chose the PAW files, r²SCAN's shifts differed on average from those of all-electron PySCF, whose whole core relaxes, by 0.18 eV for Si (7%; 6 molecules; 0.11 eV in the final-state part alone), 0.04 eV for N (1%; 8 molecules; 0.02 eV in the final-state part alone), 0.05 eV for C (1%; 10 molecules; 0.03 eV in the final-state part alone) and 0.17 eV for Mo (3%; 4 molecules; 0.04 eV in the final-state part alone). In tests on Al, Cu or Ru, a line moved by 0.02 eV on average and 0.07 at most with the holes twice as far apart, at the same coverage (6 holes, in PBEsol); by 0.01 eV on average and 0.02 at most with a finer k-mesh (6 holes, in PBEsol); by 0.04 eV on average and 0.14 at most with a cutoff of 600 eV and exact projectors (6 holes, in r²SCAN). At the top of a tall species the holes' distance moved one by 0.11 eV. No thicker slab of a metal was tested. No shift of a surface species from a free molecule was checked against measurements, and such a one also has the error of the face's vacuum level. The lines are for this coverage, and include the field of the species in the other cells. In three PBEsol tests outside metals, a quarter of the coverage moved a line by 0.14 to 0.37 eV, or 14 to 27% of the species' change to the vacuum level. A line also depends on its structure: bonds 0.02 Å shorter moved one molecule's Hf 4f by 0.22 eV.", "substrate": {"about": "Its own lines are of a hole in a supercell of 64 atoms of the bulk crystal, at the slab's calculated lattice. The scales' crystals have lattices of their own, so even a pure metal's line can differ a little from the one that sets its scale.", "binding_energy_eV": {"Mo 3d5/2": {"r²SCAN": 227.9, "RPBE": 227.9, "PBEsol": 227.9}}, "clean_face's_work_function_eV": {"r²SCAN": 4.63, "RPBE": 4.45, "PBEsol": 4.74}, "work_function_with_the_species_in_r²SCAN_eV": 4.02}, "lines": [{"line": "Si 2p3/2", "atom": "Si1", "which_is": "Si in SiH3(NMe2), bonded to 3 H and N, and to 2 Mo of the surface", "atoms_like_it_with_itself": 1, "bond_lengths_ang": {"H": [1.49, 1.71, 1.71], "N": [1.84], "surface Mo": [2.54, 2.54]}, "height_over_the_clean_face's_outermost_heavy_atom_ang": 2.0, "binding_energy_eV": {"r²SCAN": 100.33, "RPBE": 100.35, "PBEsol": 100.34}, "shifts": [{"from": "free SiH3(NMe2)'s Si bonded to 3 H and N", "eV": {"r²SCAN": -1.75, "RPBE": -1.87, "PBEsol": -1.6}, "initial-state_part_in_r²SCAN_eV": 1.42, "final-state_part_in_r²SCAN_eV": -3.17}], "in_r²SCAN": {"bader_charge_without_and_with_the_hole_e": [1.83, 0.92], "species'_gain_of_bader_electrons_with_the_hole": 0.96, "correction_for_the_hole's_images_already_included_eV": -0.01}}, {"line": "N 1s", "atom": "N2", "which_is": "N in SiH3(NMe2), bonded to 2 C and Si, and to Mo of the surface", "atoms_like_it_with_itself": 1, "bond_lengths_ang": {"C": [1.47, 1.47], "Si": [1.84], "surface Mo": [2.3]}, "height_over_the_clean_face's_outermost_heavy_atom_ang": 2.4, "binding_energy_eV": {"r²SCAN": 398.85, "RPBE": 398.88, "PBEsol": 399.0}, "shifts": [{"from": "free SiH3(NMe2)'s N bonded to 2 C and Si", "eV": {"r²SCAN": -0.86, "RPBE": -0.98, "PBEsol": -0.77}, "initial-state_part_in_r²SCAN_eV": 1.93, "final-state_part_in_r²SCAN_eV": -2.79}], "in_r²SCAN": {"bader_charge_without_and_with_the_hole_e": [-1.48, -1.31], "species'_gain_of_bader_electrons_with_the_hole": 0.61, "correction_for_the_hole's_images_already_included_eV": -0.03}}, {"line": "C 1s", "atom": "C3", "which_is": "C in SiH3(NMe2), bonded to 3 H and N", "atoms_like_it_with_itself": 2, "bond_lengths_ang": {"H": [1.09, 1.1, 1.1], "N": [1.47]}, "height_over_the_clean_face's_outermost_heavy_atom_ang": 3.1, "binding_energy_eV": {"r²SCAN": 285.51, "RPBE": 285.48, "PBEsol": 285.42}, "shifts": [{"from": "free SiH3(NMe2)'s C bonded to 3 H and N", "eV": {"r²SCAN": -1.4, "RPBE": -1.56, "PBEsol": -1.38}, "initial-state_part_in_r²SCAN_eV": 1.0, "final-state_part_in_r²SCAN_eV": -2.4}], "in_r²SCAN": {"bader_charge_without_and_with_the_hole_e": [0.32, -0.79], "species'_gain_of_bader_electrons_with_the_hole": 0.52, "correction_for_the_hole's_images_already_included_eV": -0.05}}, {"line": "Mo 3d5/2", "atom": "Mo4", "which_is": "surface Mo bonded to H and 10 Mo, and to Si of the species", "atoms_like_it_with_itself": 2, "bond_lengths_ang": {"H": [1.82], "Mo": "2.71 to 3.16", "species Si": [2.54]}, "height_over_the_clean_face's_outermost_heavy_atom_ang": 0.0, "binding_energy_eV": {"r²SCAN": 227.64, "RPBE": 227.64, "PBEsol": 227.63}, "shifts": [{"from": "the substrate's own line", "eV": {"r²SCAN": -0.26, "RPBE": -0.25, "PBEsol": -0.27}, "initial-state_part_in_r²SCAN_eV": -0.21, "final-state_part_in_r²SCAN_eV": -0.05}], "in_r²SCAN": {"bader_charge_without_and_with_the_hole_e": [0.13, -0.35], "correction_for_the_hole's_images_already_included_eV": 0.0}}, {"line": "Mo 3d5/2", "atom": "Mo5", "which_is": "surface Mo bonded to 10 Mo, and to N of the species", "atoms_like_it_with_itself": 1, "bond_lengths_ang": {"Mo": "2.68 to 3.22", "species N": [2.3]}, "height_over_the_clean_face's_outermost_heavy_atom_ang": 0.1, "binding_energy_eV": {"r²SCAN": 227.84, "RPBE": 227.82, "PBEsol": 227.83}, "shifts": [{"from": "the substrate's own line", "eV": {"r²SCAN": -0.05, "RPBE": -0.08, "PBEsol": -0.07}, "initial-state_part_in_r²SCAN_eV": 0.08, "final-state_part_in_r²SCAN_eV": -0.13}], "in_r²SCAN": {"bader_charge_without_and_with_the_hole_e": [0.28, -0.19], "correction_for_the_hole's_images_already_included_eV": 0.0}}], "agreement_of_the_functionals": {"shifts_whose_sign_they_agree_on": 4, "shifts_whose_sign_they_disagree_on": 0, "other_shifts_within_0.1_eV_of_zero_in_one_or_more": 1, "their_mean_span": "0.14 eV, or 16% of the shifts' mean size"}, "clean_face's_top_atoms'_binding_energies_in_r²SCAN_eV": ["Mo bonded to 10 Mo, 0.0 Å deep: 227.71", "Mo bonded to 14 Mo, 2.1 Å deep: 228.03"], "structure": {"about": "In Å, with z along the outward normal. The atoms with lines are numbered, and the rest of the species and the slab's nearest atoms follow.", "cell_ang": [[10.891, 0.0, 0.0], [-3.63, 10.268, 0.0], [0.0, 0.0, 21.0]], "atoms": ["Si1 0.00 0.00 0.00", "N2 -1.47 1.05 0.37", "C3 -2.58 0.38 1.08", "Mo4 1.16 1.12 -1.97", "Mo5 -1.67 1.18 -1.92", "H 1.03 1.35 -0.17", "H -0.94 -1.42 -0.17", "H 0.55 -0.39 1.33", "C -1.20 2.31 1.08", "H -3.48 1.00 1.02", "H -2.32 0.23 2.13", "H -2.79 -0.59 0.63", "H -2.07 2.97 1.02", "H -0.98 2.11 2.13", "H -0.34 2.83 0.63", "Mo -0.67 -1.46 -1.97", "Mo -2.51 3.72 -2.03", "Mo -4.34 1.13 -2.03", "Mo 0.21 -0.15 -4.17", "Mo 2.06 2.42 -4.18", "Mo 3.87 1.11 -2.01", "Mo -2.49 -0.16 -4.15", "Mo -0.67 2.40 -4.15", "Mo 2.07 -1.46 -2.01", "Mo 0.22 3.71 -2.04", "Mo -3.42 -1.44 -2.04", "Mo -3.39 2.40 -4.16", "Mo 2.94 -0.16 -4.15", "Mo 2.95 3.69 -2.03", "Mo -3.39 6.25 -2.01", "Mo -2.49 -4.01 -2.03"]}, "run_times": ["the ground state of a slab in VASP, in PBEsol and then RPBE and then r²SCAN (77 atoms): 2,230 s on 16 vCPUs (AMD EPYC).", "a core hole of a slab in VASP, in PBEsol and then RPBE and then r²SCAN, 5 runs (77 atoms): 2,330 to 3,524 s each on 16 vCPUs (AMD EPYC, Intel Xeon)."]}